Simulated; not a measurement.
{"formula": "KSr2PuCl8", "space_group": "P2/m", "property": "band gap", "method": {"name": "HSE06, without phonons or spin–orbit coupling", "program": "dft", "known_error": "We have no test on such magnets, and in our tests on four magnetic dioxides of actinides HSE06 missed the measured gap by 0.3 eV on average."}, "notes": ["The least direct gap is taken within one spin.", "Spin–orbit coupling, which is left out, splits a partly filled f shell, and may change this gap markedly.", "Coordinates of k are in the reciprocal axes of the conventional cell.", "The remaining notes are on the crystal's structure and ground state.", "A partly filled 5f shell has several states in r²SCAN, and a calculation can end in one that is up to 0.1 eV per atom above the lowest, with another gap and another ranking of the magnetic orders.", "r²SCAN puts the filled 5f levels of plutonium too high and the empty ones too low, so the real gap may be much wider than r²SCAN's, as it was by 1.5 to 2 eV in our tests of three dioxides.", "r²SCAN+rVV10 can choose the wrong magnetic order, or give one to a crystal that really has none."], "caution": "The crystal's structure or ground state is in some doubt; see the notes after the results.", "values": {"band_gap_eV": 3.68, "gap_type": "indirect, but nearly direct", "valence_top_at": "Γ", "conduction_bottom_at": "zone-boundary point k = (0, 0.5, 0.5)", "least_direct_gap_eV": 3.7, "least_direct_gap_at": "zone-boundary point k = (0, 0.5, 0)", "band_gap_with_spin_orbit_eV": null}, "structure": {"cell": {"a": 6.551, "b": 9.013, "c": 6.43, "beta": 90.26}, "sites": [["K", "1a", 0, 0, 0], ["Sr", "2l", 0.5, 0.245, 0.5], ["Pu", "1b", 0, 0.5, 0], ["Cl", "2m", 0.2573, 0, 0.3792], ["Cl", "2n", 0.2479, 0.5, 0.3497], ["Cl", "4o", 0.2441, 0.2773, 0.8627]], "relaxed_in": "r²SCAN+rVV10", "starting_structure": "a calculated one from the Alexandria database"}, "ground_state": {"method": "r²SCAN+rVV10", "program": "dft", "energy_above_hull_meV_per_atom": 91, "band_gap_eV": 1.15, "band_gap_with_spin_orbit_eV": 0.98, "magnetic_order": "ferromagnetic", "kind_of_order_is_decided_in_this_method": false}, "notes_on_the_results": {"notes": ["Both edges belong to the majority spin.", "HSE06 with spin–orbit coupling isn't set up here for magnets. The change that the coupling makes in r²SCAN+rVV10 would leave a gap of 3.52 eV, but what it does to this partly filled shell there needn't hold in HSE06.", "The remaining notes are on the crystal's structure and ground state.", "The ground state's moments on plutonium are the spins alone, without the orbital moments that spin–orbit coupling brings. The real moments on plutonium, and their order, may be quite different, or they may vanish.", "The magnetic order is undecided, since the lowest states are too close to rank with confidence."]}, "run_times": {"this_property": ["HSE06 single point with band energies, 2 runs (12 atoms, 24 k-points, bands at 5 k-points, spin-polarised): 5.2 min each on 16 vCPUs (Intel Xeon).", "PBEsol+U single point, 2 runs (12 atoms, 8 k-points, spin-polarised): 21 to 34 s each on 4 vCPUs (Intel Xeon).", "PBEsol+U search for the lowest filling of the orbitals (12 atoms, 8 k-points, spin-polarised, light settings): 2.2 min on 4 vCPUs (Intel Xeon).", "Together these used 3.0 vCPU-hours."]}}